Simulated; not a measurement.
{"formula": "Co(N2H5)2(SO4)2", "space_group": "P-1", "property": "dielectric response", "method": {"name": "r²SCAN+U+rVV10 (U = 2.3 eV on Co) finite displacements for the vibrations and the Born charges, by forces and Berry phases, and HSE06 perturbation theory for the electronic permittivity, at 0 K, in its magnetic order", "program": "dft", "known_error": "In our tests of this method on magnetic insulators in which HSE06 gave a value, most of them with a U, the electronic permittivity was typically 5% from the measured one (12 crystals, whose mean errors reached 10%), and the static one typically 7% (15, many measured at room temperature, whose mean errors reached 21%), but no tested crystal was molecular or hydrogen-bonded or was made of layers or chains."}, "notes": ["Perturbation theory here doesn't take r²SCAN with spin, so the electronic permittivity is HSE06's, on the same structure.", "Harmonic stretches of bonds to H lie several per cent above the real ones.", "Any group that turns in the real crystal, and would add to the static permittivity, is held here in one orientation.", "The indices and the reflectance, at normal incidence, hold well below the gap and above the vibrations, and the polarisability is by Clausius and Mossotti's relation. A single permittivity is a mean over directions, and the single index and the reflectance follow from the mean electronic permittivity. The principal indices are listed lowest first, and the birefringence is their spread.", "Tensors have x along a and y in the plane of a and b, and a Born tensor is that of the atom at its site's listed position, with a row for each direction of the field. An element's sites are numbered in the structure's order.", "The listed frequencies are harmonic, at Γ and transverse, with each degenerate set given once. Stability away from Γ wasn't calculated.", "The remaining notes are on the crystal's structure and ground state.", "In our tests on oxides, the gap in r²SCAN with a U missed measured ones by 0.5 eV on average, and was about as often too wide as too narrow.", "r²SCAN+U+rVV10 can choose the wrong magnetic order, or give one to a crystal that really has none."], "structure": {"cell": {"a": 5.322, "b": 5.729, "c": 7.25, "alpha": 92.91, "beta": 105.5, "gamma": 98.5}, "sites": [["Co", "1a", 0, 0, 0], ["N", "2i", 0.063, 0.8269, 0.2558], ["N", "2i", 0.2599, 0.6747, 0.2834], ["H", "2i", 0.1209, 0.941, 0.378], ["H", "2i", 0.108, 0.2774, 0.7376], ["H", "2i", 0.2126, 0.5471, 0.1701], ["H", "2i", 0.2778, 0.5972, 0.412], ["H", "2i", 0.4373, 0.7809, 0.2882], ["S", "2i", 0.3609, 0.7481, 0.7809], ["O", "2i", 0.1611, 0.7288, 0.8924], ["O", "2i", 0.3045, 0.529, 0.6491], ["O", "2i", 0.34, 0.9552, 0.668], ["O", "2i", 0.3708, 0.2333, 0.0844]], "relaxed_in": "r²SCAN+U+rVV10 (U = 2.3 eV on Co)", "starting_structure": "a calculated one from the Materials Cloud three-dimensional crystals database, as copied in the data set Massive Atomic Diversity"}, "values": {"static_permittivity": 5.94, "electronic_permittivity": 2.58, "ionic_permittivity": 3.36, "refractive_index": 1.6, "principal_refractive_indices": [1.591, 1.602, 1.622], "birefringence": 0.031, "reflectance_below_the_gap": 0.054, "electronic_polarisability_Å3_per_formula_unit": 17.2, "static_permittivity_tensor": [[6.27, 0.25, -0.41], [0.25, 5.74, -0.35], [-0.41, -0.35, 5.81]], "electronic_permittivity_tensor": [[2.63, -0.01, 0], [-0.01, 2.55, -0.02], [0, -0.02, 2.55]], "born_charges_e": [{"site": "Co", "mean": 2.17, "tensor": [[2.62, -0.14, 0.02], [0.02, 1.97, 0.03], [0.07, 0.38, 1.94]]}, {"site": "N1", "mean": -0.47, "tensor": [[-0.34, -0.24, 0.03], [-0.26, -0.45, 0.12], [0.04, 0.04, -0.62]]}, {"site": "N2", "mean": -0.45, "tensor": [[-0.24, -0.17, -0.02], [-0.31, -0.52, 0.07], [0.08, 0.14, -0.58]]}, {"site": "H1", "mean": 0.36, "tensor": [[0.27, 0.01, 0.03], [0, 0.28, -0.06], [0.05, 0.05, 0.54]]}, {"site": "H2", "mean": 0.47, "tensor": [[0.51, 0.25, 0.02], [0.32, 0.62, -0.06], [-0.01, -0.05, 0.3]]}, {"site": "H3", "mean": 0.47, "tensor": [[0.42, -0.01, -0.11], [-0.02, 0.58, 0.11], [-0.04, 0.06, 0.42]]}, {"site": "H4", "mean": 0.56, "tensor": [[0.22, 0.08, -0.06], [0.05, 0.29, -0.17], [-0.15, -0.3, 1.18]]}, {"site": "H5", "mean": 0.59, "tensor": [[0.63, 0.39, 0.03], [0.42, 0.85, 0.03], [-0.03, 0, 0.28]]}, {"site": "S", "mean": 3.58, "tensor": [[3.81, 0.13, 0.06], [-0.12, 3.4, 0.2], [-0.13, 0.02, 3.55]]}, {"site": "O1", "mean": -1.57, "tensor": [[-2.24, 0.05, 0.76], [0.05, -1.11, -0.09], [0.73, -0.07, -1.37]]}, {"site": "O2", "mean": -1.59, "tensor": [[-1.11, -0.07, 0.1], [0.04, -1.87, -0.47], [0.16, -0.48, -1.8]]}, {"site": "O3", "mean": -1.5, "tensor": [[-1.08, -0.18, -0.05], [-0.05, -1.98, 0.46], [-0.03, 0.55, -1.43]]}, {"site": "O4", "mean": -1.55, "tensor": [[-2.16, -0.17, -0.8], [-0.13, -1.07, -0.16], [-0.71, -0.15, -1.41]]}], "infrared_active_frequencies_cm-1": [107, 139, 153, 171, 212, 222, 225, 254, 259, 314, 389, 418, 460, 483, 587, 602, 614, 646, 982, 1027, 1062, 1069, 1087, 1127, 1193, 1353, 1455, 1535, 1617, 1660, 1678, 3093, 3165, 3336, 3414, 3448], "permittivity_that_each_adds": [0.17, 0.13, 0.14, 0.45, 0.22, 0.5, 0.14, 0.3, 0.28, 0.26, 0.05, 0.01, 0.0, 0.01, 0.03, 0.09, 0.03, 0.02, 0.0, 0.03, 0.14, 0.14, 0.13, 0.01, 0.0, 0.0, 0.0, 0.01, 0.0, 0.0, 0.01, 0.02, 0.02, 0.01, 0.0, 0.01], "other_optical_frequencies_cm-1": [72, 101, 123, 138, 171, 197, 217, 237, 252, 294, 385, 396, 441, 463, 590, 607, 613, 639, 982, 1018, 1038, 1078, 1115, 1162, 1186, 1346, 1458, 1542, 1607, 1662, 1677, 3074, 3159, 3336, 3417, 3446], "highest_polar_longitudinal_frequency_cm-1": 3462}, "ground_state": {"method": "r²SCAN+U+rVV10", "program": "dft", "energy_above_hull_meV_per_atom": 87, "magnetic_order": "antiferromagnetic"}, "notes_on_the_results": {"notes": ["Of the 3.36 that the ions add to the mean permittivity, 0.50 comes from the vibration at 222 cm⁻¹ (kinetic energy 36% N, 28% H, 16% Co and 16% O), 0.45 from that at 171 cm⁻¹ (48% O, 28% Co and 13% N) and 0.30 from that at 254 cm⁻¹ (49% O, 20% N, 13% H and 12% Co). The lowest vibration that adds 0.1 or more is at 107 cm⁻¹ (76% O, 11% N and 10% Co), and adds 0.17. The polar vibrations' mean frequency, weighted by what each adds and taken over inverse squares, is 214 cm⁻¹.", "The lowest optical vibration's kinetic energy is 63% O, 19% S and 14% N, and the highest one's 93% H.", "The structure's symmetry forbids piezoelectricity.", "For comparison, the crystal was relaxed again and calculated wholly in PBEsol, with a U of 3.32 eV on Co, without dispersion forces. Its volume there is 2.0% larger. Its gap on the k-mesh is then 2.79 eV. That gives a mean electronic permittivity of 2.80 and a static one of 6.73, with the lowest vibration at 64 cm⁻¹. That relaxation, and any run in PBEsol with phonons or Berry phases, count in this record's times, but not in its values."]}, "run_times": {"this_property": ["r²SCAN+U+rVV10 finite-difference Γ-point phonons with their ground state (50 atoms, 24 k-points, spin-polarised): 34 min on 16 vCPUs (AMD EPYC).", "r²SCAN+U+rVV10 single point with Berry-phase polarisation, 76 runs (50 atoms, 36 k-points, spin-polarised): 14 to 81 s each on 16 vCPUs, summing to 43 min.", "HSE06 single point (50 atoms, 8 k-points, spin-polarised): 37 s on 16 vCPUs (AMD EPYC).", "HSE06 DFPT permittivity and Born charges with their ground state (50 atoms, 8 k-points, further k-points of its own for the field's response, spin-polarised): 6.3 min on 32 vCPUs (Intel Xeon).", "PBEsol+U single point, 2 runs (50 atoms, 24 k-points, spin-polarised): 8 to 26 s each on 16 vCPUs.", "PBEsol+U search for the lowest filling of the orbitals (50 atoms, 8 k-points, spin-polarised, light settings): 39 s on 4 vCPUs (Intel Xeon).", "PBEsol+U relaxation, 2 runs (50 atoms, spin-polarised): 29 s (96 k-points, 2 steps) and 64 s (24 k-points, 12 steps) on 16 vCPUs.", "PBEsol+U single point with band energies, 3 runs (50 atoms, 96 k-points, spin-polarised): from 25 s (bands at 45 k-points) to 62 s (bands at 117 k-points) on 16 vCPUs (AMD EPYC), summing to 1.9 min.", "PBEsol+U DFPT Γ-point phonons, permittivity and Born charges with their ground state (50 atoms, 45 k-points, spin-polarised): 2.3 h on 16 vCPUs (AMD EPYC).", "Together these used 62 vCPU-hours."]}}